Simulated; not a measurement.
{"step": "CH3NH* → CH2NH* + H*", "face": "Mo(110)", "about": "Part of a network of reactions for the thermal atomic layer deposition of Mo on itself. The slab was cut from the crystal at rev-vdW-DF2's lattice (a = 3.149 Å), and is 6.7 Å thick, with its lowest 50% of atoms held. In rev-vdW-DF2's tests of this slab with Cl, CO and an adatom, a finer k-mesh than the energies' moved an energy of adsorption by up to 0.03 eV (1.5%), a wider cell (where the site was the same) by 0.02 eV (0.8%), and more held layers by 0.02 eV (0.9%), where the percentages are of those energies' mean size. ", "method": "Plane-wave PAW DFT in our DFT code. rev-vdW-DF2 made the structures and vibrations, from starts that learned potentials proposed, and r²SCAN+rVV10, optB88-vdW and RPBE are single points on those structures. optB88-vdW is close kin to rev-vdW-DF2, so their agreement shows little, and RPBE has no dispersion, so it binds large fragments too weakly. A star marks what is adsorbed. Each fragment is alone in its cell on a clean face, where a film that grows is crowded and rough. Energies are electronic, with no zero-point energy unless they say so. The slab is Mo64, with its lowest 32 atoms held, in a cell of 1.12 nm² by 22.5 Å, with a dipole correction. Its k-mesh is 2×2 shifted for structures and 3×3 for energies, which are extrapolated from a Gaussian smearing of 0.2 eV. Each energy had a search for lower electronic states. rev-vdW-DF2's also tested for a magnet, and the other methods have spin only where it found one. Wavenumbers are with the slab held still, so by the reduced mass the stretch of a bond to one of its atoms is too low, by up to about half where that atom is much the lighter. Reactants and products are each at their lowest found, and apart, from runs that aren't among those timed here. Atoms count as bonded within 1.22 times the sum of their covalent radii plus 0.1 Å, and hollows of different stacking aren't told apart.", "search": "The learned potential PET-MAD began 18 scans and 40 guesses with the bonds half made, and refined the lowest, which it also tried at 24 other places. DFT tried 3 of the lowest paths, and a lower one may exist. Moves between sites and conformers are taken to be faster than the step. One calculator jumped between all these structures, which is the likely cause of any warning on its trajectory's energy.", "known_errors": ["Against 15 barriers of small molecules on Ru, Rh, Ir and NiAl, derived from measurements (three are those of functionals that match molecular beams, one of them RPBE), the mean absolute error was 0.41 eV (46% of the mean size) in rev-vdW-DF2, 0.50 (55%) in r²SCAN+rVV10, 0.35 (39%) in optB88-vdW and 0.16 (18%) in RPBE. On average rev-vdW-DF2 put the 7 from the gas 0.56 eV (77%) too low, the 5 splittings on the surface 0.29 eV (31%) too low and the 3 recombinations 0.28 eV (22%) too high. In rev-vdW-DF2, 29 differences between them of over 0.2 eV (0.87 on average) were 58% off, and 86% had the right sign. So rev-vdW-DF2 missed our pass mark (0.2 eV and 25%, with differences under 50% off and 85% right in sign). RPBE met it. Trends between faces are barely tested. No measured case had a halogen, a precursor or a large ligand, or was on Mo or a silicide.", "A random 162 steps were searched again on PET-MAD alone, about three times as hard and from another seed. In rev-vdW-DF2 its top was over 0.1 eV lower (about 14% of a typical barrier) in 24, and that much higher in 11. Only 10 of the lower ones were converged saddles that lead to the products, and those were at most 0.5 eV lower.", "As a test of the program alone, VASP made r²SCAN+rVV10 single points on the same structures for 1099 steps of smaller fragments without spin. Its barriers differed from our DFT code's by a mean 0.004 eV (0.6% of their mean size), and by at most 0.03."], "outcome": "The top is a saddle that was converged on DFT's forces, with a negative curvature along its mode. DFT relaxations from its two sides gave the structures before and after it. Those could stop at 0.05 eV/Å, so either may be a shelf and no true minimum.", "top_above_the_reactants_eV": {"rev-vdW-DF2": 0.64, "r²SCAN+rVV10": 0.64, "optB88-vdW": 0.73, "RPBE": 0.74, "range": "0.10 eV, 15% of their mean size (0.09 eV without RPBE)"}, "reaction_energy_eV": {"rev-vdW-DF2": -0.61, "r²SCAN+rVV10": -0.74, "optB88-vdW": -0.5, "RPBE": -0.38, "range": "0.36 eV, 65% of their mean size (0.24 eV without RPBE)", "signs": "agree"}, "rates": {"about": "By transition-state theory, at kT/h over the highest in free energy of the top and the two sides, with no tunnelling, diffusion or count of equivalent paths. Where two fragments meet, a constant is per site, and is to be multiplied by both coverages. The adsorbate's atoms vibrate harmonically on a rigid slab, with imaginary modes and those under 50 cm⁻¹ raised to that, which understates the entropy of what is loosely bound.", "°C": [200, 300, 400], "forward": {"rev-vdW-DF2_zero_point_change_to_the_top_eV": -0.15, "rev-vdW-DF2_prefactor_over_the_top_at_300_°C_per_s": "3.5e+12", "log10_rate_constant_per_s": {"rev-vdW-DF2": [7.3, 8.2, 8.9], "r²SCAN+rVV10": [7.3, 8.3, 8.9], "optB88-vdW": [6.3, 7.5, 8.3], "RPBE": [6.2, 7.4, 8.2], "range": [1.1, 0.9, 0.7], "range_without_RPBE": [1.0, 0.8, 0.6]}}, "backward": {"rev-vdW-DF2_zero_point_change_to_the_top_eV": 0.03, "rev-vdW-DF2_prefactor_over_the_top_at_300_°C_per_s": "2.4e+13", "log10_rate_constant_per_s": {"rev-vdW-DF2": [-0.3, 2.1, 3.9], "r²SCAN+rVV10": [-1.6, 1.1, 2.9], "optB88-vdW": [0.0, 2.4, 4.0], "RPBE": [1.1, 3.3, 4.8], "range": [2.7, 2.2, 1.9], "range_without_RPBE": [1.6, 1.3, 1.1]}}}, "in_rev-vdW-DF2": {"apart": {"CH3NH*": "N to 2 Mo", "CH2NH*": "C to 3 Mo; H to 1 Mo; N to 2 Mo", "H*": "H to 3 Mo"}, "along_the_path": {"before": {"eV_against_the_top_on_the_structures_mesh": -0.6, "parting_C1–H2_Å": 1.11, "bonded": "N to 2 Mo"}, "top": {"eV_against_the_top_on_the_structures_mesh": 0.0, "parting_C1–H2_Å": 1.57, "bonded": "C to 1 Mo; H to 1 Mo; N to 2 Mo"}, "after": {"eV_against_the_top_on_the_structures_mesh": -1.04, "parting_C1–H2_Å": 2.57, "bonded": "C to 2 Mo; H to 3 Mo; H to 1 Mo; N to 2 Mo"}}, "at_the_top": {"bonds_to_the_slab_Å": {"C1–Mo(s)": [2.35], "H2–Mo(s)": [1.83], "N5–Mo(s)": [2.18, 2.21]}, "own_bonds_Å": {"C1–H3": 1.1, "C1–H4": 1.1, "C1–N5": 1.4, "N5–H6": 1.03}, "bader_charge_e": -0.62, "bader_charges_e": {"C1": 0.28, "H2": -0.19, "H3": 0.04, "H4": 0.06, "N5": -1.16, "H6": 0.36}, "work_function_eV": {"clean": 4.84, "with_it": 4.3}, "d_band_centre_of_the_bonded_atoms_when_clean_eV": -0.21, "largest_move_of_a_slab_atom_Å": 0.12, "wavenumbers_cm-1": "902i 101 188 272 344 389 493 745 848 1061 1069 1146 1282 1418 1633 2958 3044 3308", "structure_Å": "C1 0.00 0.00 2.37; H2 -0.58 1.19 1.53; H3 -0.91 -0.59 2.51; H4 0.23 0.67 3.21; N5 1.09 -0.69 1.82; H6 1.98 -0.41 2.26; Mo(s) 0.39 0.55 0.11; Mo(s) 1.33 -2.03 0.11"}}, "run_times": ["a search for a fragment's poses with the learned potential PET-MAD (70 atoms): 125 s on 16 vCPUs (AMD EPYC).", "a search for a step's saddles with the learned potential PET-MAD (70 atoms): 454 s on 16 vCPUs (AMD EPYC).", "rev-vdW-DF2 search for a saddle and its ends in our DFT code, with the learned potential PET-MAD choosing the steps (70 atoms): 662 s on 16 vCPUs (AMD EPYC).", "rev-vdW-DF2 relaxation of a slab in our DFT code (64 atoms): 29 s on 16 vCPUs (AMD EPYC).", "rev-vdW-DF2 single point on a slab in our DFT code, with a search for lower electronic states, 3 runs (64 to 70 atoms): 19 to 242 s each on 16 vCPUs (AMD EPYC).", "r²SCAN+rVV10 single point on a slab in our DFT code, with a search for lower electronic states, 2 runs (64 to 70 atoms): 112 to 123 s each on 16 vCPUs (AMD EPYC).", "optB88-vdW single point on a slab in our DFT code, with a search for lower electronic states, 2 runs (64 to 70 atoms): 37 to 42 s each on 16 vCPUs (AMD EPYC).", "RPBE single point on a slab in our DFT code, with a search for lower electronic states, 2 runs (64 to 70 atoms): 32 to 33 s each on 16 vCPUs (AMD EPYC).", "rev-vdW-DF2 force constants of an adsorbate by finite differences in our DFT code (70 atoms): 466 s on 16 vCPUs (AMD EPYC)."]}